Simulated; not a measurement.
{"formula": "Al5C3N", "space_group": "P6_3mc", "property": "dielectric response", "method": {"name": "r²SCAN perturbation theory, at 0 K", "program": "dft", "known_error": "In our tests against measurements, in r²SCAN, electronic permittivities of main-group and closed-shell compounds were typically 4% too high (65 crystals), and static ones under 20 were 4% off (85, mostly measured at room temperature)."}, "notes": ["In our tests on crystals that have gaps under 1.5 eV and no Pb or Bi, the electronic permittivity was up to 40% off.", "The indices and the reflectance, at normal incidence, hold well below the gap and above the vibrations, and the polarisability is by Clausius and Mossotti's relation. A single permittivity is a mean over directions, and the single index and the reflectance follow from the mean electronic permittivity. The principal indices are listed lowest first, and the birefringence is their spread.", "Tensors have x along a and y in the plane of a and b, and a Born tensor is that of the atom at its site's listed position, with a row for each direction of the field. An element's sites are numbered in the structure's order.", "The listed frequencies are harmonic, at Γ and transverse, with each degenerate set given once. Stability away from Γ wasn't calculated.", "The static permittivity is for a cell that keeps its shape, so it leaves out any part from a piezoelectric strain.", "The remaining notes are on the crystal's structure and ground state.", "A real form can lie above another if it is made at high pressure or temperature. DFT can also misrank two forms, as r²SCAN puts rutile above anatase, and hcp Co above bcc.", "The gap in r²SCAN is typically 20 to 30% too narrow, by our tests."], "caution": "The crystal's structure or ground state is in some doubt; see the notes after the results.", "values": {"static_permittivity": 14.0, "electronic_permittivity": 6.47, "ionic_permittivity": 7.49, "refractive_index": 2.54, "principal_refractive_indices": [2.501, 2.501, 2.629], "birefringence": 0.128, "reflectance_below_the_gap": 0.19, "electronic_polarisability_Å3_per_formula_unit": 15.7, "static_permittivity_tensor": [[13.8, 0, 0], [0, 13.8, 0], [0, 0, 14.4]], "electronic_permittivity_tensor": [[6.26, 0, 0], [0, 6.26, 0], [0, 0, 6.91]], "born_charges_e": [{"site": "Al1", "mean": 2.18, "tensor": [[2.28, 0, 0], [0, 2.28, 0], [0, 0, 1.97]]}, {"site": "Al2", "mean": 2.86, "tensor": [[2.5, 0, 0], [0, 2.5, 0], [0, 0, 3.57]]}, {"site": "Al3", "mean": 2.3, "tensor": [[2.28, 0, 0], [0, 2.28, 0], [0, 0, 2.34]]}, {"site": "Al4", "mean": 2.59, "tensor": [[2.56, 0, 0], [0, 2.56, 0], [0, 0, 2.64]]}, {"site": "Al5", "mean": 2.51, "tensor": [[2.53, 0, 0], [0, 2.53, 0], [0, 0, 2.45]]}, {"site": "C1", "mean": -2.97, "tensor": [[-2.77, 0, 0], [0, -2.77, 0], [0, 0, -3.35]]}, {"site": "C2", "mean": -3.51, "tensor": [[-3.84, 0, 0], [0, -3.84, 0], [0, 0, -2.85]]}, {"site": "C3", "mean": -2.9, "tensor": [[-2.86, 0, 0], [0, -2.86, 0], [0, 0, -2.96]]}, {"site": "N", "mean": -3.06, "tensor": [[-2.68, 0, 0], [0, -2.68, 0], [0, 0, -3.82]]}], "infrared_active_frequencies_cm-1": [148, 183, 279, 280, 287, 328, 418, 473, 478, 549, 590, 719, 753, 797, 833, 892], "permittivity_that_each_adds": [0.33, 0.06, 0.18, 0.82, 0.14, 0.03, 0.03, 3.36, 0.04, 0.0, 0.86, 0.74, 0.39, 0.51, 0.0, 0.0], "other_optical_frequencies_cm-1": [85, 95, 170, 174, 202, 272, 291, 368, 445, 473, 478, 530, 638, 753, 797, 833, 879, 893], "highest_polar_longitudinal_frequency_cm-1": 898}, "measured": ["Measured: highest zone-centre phonon 855 cm⁻¹ (powder, Raman backscattering)."], "structure": {"cell": {"a": 3.289, "c": 21.682}, "sites": [["Al", "2a", 0, 0, 0], ["Al", "2a", 0, 0, 0.1883], ["Al", "2b", "1/3", "2/3", 0.0846], ["Al", "2b", "1/3", "2/3", 0.3028], ["Al", "2b", "1/3", "2/3", 0.8946], ["C", "2a", 0, 0, 0.0985], ["C", "2a", 0, 0, 0.3455], ["C", "2b", "1/3", "2/3", 0.9817], ["N", "2b", "1/3", "2/3", 0.218]], "relaxed_in": "r²SCAN", "starting_structure": "a measured one from the Crystallography Open Database"}, "ground_state": {"method": "r²SCAN", "program": "dft", "energy_above_hull_meV_per_atom": 54, "magnetic_order": "none"}, "notes_on_the_results": {"notes": ["Of the 7.49 that the ions add to the mean permittivity, 3.36 comes from the vibration at 473 cm⁻¹ (kinetic energy 45% C, 28% N and 27% Al), 0.86 from that at 590 cm⁻¹ (68% C and 32% Al) and 0.82 from that at 280 cm⁻¹ (76% Al and 20% C). The lowest vibration that adds 0.1 or more is at 148 cm⁻¹ (78% Al and 22% C), and adds 0.33. The polar vibrations' mean frequency, weighted by what each adds and taken over inverse squares, is 379 cm⁻¹.", "The lowest optical vibration's kinetic energy is 72% Al and 23% C, and the highest one's 70% C and 26% Al.", "The remaining notes are on the crystal's structure and ground state.", "Another structure of this formula, one from the Materials Project in space group P6_3/mmc, lies 8 meV per atom below the crystal."]}, "run_times": {"this_property": ["r²SCAN DFPT Γ-point phonons, permittivity and Born charges with their ground state (18 atoms, 128 k-points, 128-point k-mesh for the field's response in a reduced basis): 75 s on 16 vCPUs (AMD EPYC)."]}}